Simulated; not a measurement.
{"series": "Ions by the loss of X from MgFX, in the gas", "what_changes": "the ligand X", "about": "These values are gathered from the members' own records, and the series may have further members that aren't given here. A pair of members is compared in the methods that have both. The methods disagree on it if two put it in opposite orders, each by more than any stated margin, and it's otherwise too close to tell if one is within that margin. Signs are counted likewise. A percentage is null where the mean size is within the margin. Agreement between methods doesn't show that they're right.", "quantities": [{"quantity": "the threshold at 0 K of dissociative attachment, with the electron on what is lost, in eV", "methods_and_checks": ["A threshold is the least energy that an electron has to bring for the parts at rest, with no barrier or resonance calculated, and a negative one means that the step gives out energy. Single points in PySCF, in a triple-zeta basis with diffuse functions (quadruple zeta for CCSD(T)), on ωB97X-D3(BJ) structures, with a shared spin–orbit shift and, unless the value is vertical, zero-point energy. A member may never have been made. Each ion has the lowest form that any start reached. Other isomers weren't searched for, and may lie lower. Thresholds of attachment aren't checked against measurements."], "members": [{"member": "e⁻ + Mg(EtCp)F → MgF + EtCp⁻ (X = EtCp, ethylcyclopentadienyl)", "ωB97M-V": 1.82, "PBE0-D3(BJ)": 1.72, "r²SCAN-D4": 1.7, "B2GP-PLYP-D3(BJ)": 1.73, "CCSD(T)": 1.8}, {"member": "e⁻ + MgF2 → MgF + F⁻ (X = F)", "ωB97M-V": 2.66, "PBE0-D3(BJ)": 2.51, "r²SCAN-D4": 2.57, "B2GP-PLYP-D3(BJ)": 2.57, "CCSD(T)": 2.7}, {"member": "e⁻ + MgFCl → MgF + Cl⁻ (X = Cl)", "ωB97M-V": 1.21, "PBE0-D3(BJ)": 1.08, "r²SCAN-D4": 1.1, "B2GP-PLYP-D3(BJ)": 1.15, "CCSD(T)": 1.21}, {"member": "e⁻ + MgF(NH2) → MgF + NH2⁻ (X = NH2, amido)", "ωB97M-V": 2.92, "PBE0-D3(BJ)": 2.79, "r²SCAN-D4": 2.76, "B2GP-PLYP-D3(BJ)": 2.83, "CCSD(T)": 2.85}, {"member": "e⁻ + MgF(OH) → MgF + OH⁻ (X = OH, hydroxo)", "ωB97M-V": 2.95, "PBE0-D3(BJ)": 2.8, "r²SCAN-D4": 2.82, "B2GP-PLYP-D3(BJ)": 2.85, "CCSD(T)": 2.93}], "agreement": {"margin": 0.05, "all methods": {"on_each_member's_sign": {"agree": 5, "disagree": 0}, "on_each_pair's_order": {"agree": 9, "disagree": 0, "too_close_to_tell": 1}}, "PBE0-D3(BJ) against ωB97M-V": {"on_each_member's_sign": {"agree": 5, "disagree": 0}, "on_each_pair's_order": {"agree": 9, "disagree": 0, "too_close_to_tell": 1}, "mean_difference": -0.132, "mean_absolute_difference_as_percent_of_the_mean_size": 5.7, "mean_absolute_difference_in_changes_between_members_as_percent_of_their_mean_size": 2.6}, "r²SCAN-D4 against ωB97M-V": {"on_each_member's_sign": {"agree": 5, "disagree": 0}, "on_each_pair's_order": {"agree": 9, "disagree": 0, "too_close_to_tell": 1}, "mean_difference": -0.122, "mean_absolute_difference_as_percent_of_the_mean_size": 5.3, "mean_absolute_difference_in_changes_between_members_as_percent_of_their_mean_size": 3.5}, "B2GP-PLYP-D3(BJ) against ωB97M-V": {"on_each_member's_sign": {"agree": 5, "disagree": 0}, "on_each_pair's_order": {"agree": 9, "disagree": 0, "too_close_to_tell": 1}, "mean_difference": -0.086, "mean_absolute_difference_as_percent_of_the_mean_size": 3.7, "mean_absolute_difference_in_changes_between_members_as_percent_of_their_mean_size": 1.7}, "CCSD(T) against ωB97M-V": {"on_each_member's_sign": {"agree": 5, "disagree": 0}, "on_each_pair's_order": {"agree": 9, "disagree": 0, "too_close_to_tell": 1}, "mean_difference": -0.014, "mean_absolute_difference_as_percent_of_the_mean_size": 1.3, "mean_absolute_difference_in_changes_between_members_as_percent_of_their_mean_size": 5.2}}}, {"quantity": "the threshold at 0 K of dissociative ionisation, in eV", "methods_and_checks": ["A threshold is the least energy that an electron has to bring for the parts at rest, with no barrier or resonance calculated, and a negative one means that the step gives out energy. Single points in PySCF, in a triple-zeta basis with diffuse functions (quadruple zeta for CCSD(T)), on ωB97X-D3(BJ) structures, with a shared spin–orbit shift and, unless the value is vertical, zero-point energy. A member may never have been made. Each ion has the lowest form that any start reached. Other isomers weren't searched for, and may lie lower. The check that follows covers only the members that are marked as within it. On 16 measured thresholds of dissociative ionisation (of halomethanes, three hydrides and three carbonyls), ωB97M-V is off by a mean of 0.25 eV (2.1%), which passes the limit of 3% that was set beforehand, as do its trends."], "members": [{"member": "e⁻ + Mg(EtCp)F → MgF⁺ + EtCp + 2 e⁻ (X = EtCp, ethylcyclopentadienyl)", "ωB97M-V": 11.25, "PBE0-D3(BJ)": 11.31, "r²SCAN-D4": 11.17, "B2GP-PLYP-D3(BJ)": 11.36, "CCSD(T)": 11.33}, {"member": "e⁻ + MgF2 → MgF⁺ + F + 2 e⁻ (X = F)", "ωB97M-V": 13.76, "PBE0-D3(BJ)": 13.7, "r²SCAN-D4": 13.75, "B2GP-PLYP-D3(BJ)": 13.82, "CCSD(T)": 13.84}, {"member": "e⁻ + MgFCl → MgF⁺ + Cl + 2 e⁻ (X = Cl)", "ωB97M-V": 12.56, "PBE0-D3(BJ)": 12.57, "r²SCAN-D4": 12.57, "B2GP-PLYP-D3(BJ)": 12.55, "CCSD(T)": 12.53}, {"member": "e⁻ + MgF(NH2) → MgF⁺ + NH2 + 2 e⁻ (X = NH2, amido)", "ωB97M-V": 11.36, "PBE0-D3(BJ)": 11.3, "r²SCAN-D4": 11.18, "B2GP-PLYP-D3(BJ)": 11.38, "CCSD(T)": 11.37}, {"member": "e⁻ + MgF(OH) → MgF⁺ + OH + 2 e⁻ (X = OH, hydroxo)", "ωB97M-V": 12.42, "PBE0-D3(BJ)": 12.35, "r²SCAN-D4": 12.33, "B2GP-PLYP-D3(BJ)": 12.49, "CCSD(T)": 12.5}], "agreement": {"margin": 0.05, "all methods": {"on_each_member's_sign": {"agree": 5, "disagree": 0}, "on_each_pair's_order": {"agree": 8, "disagree": 0, "too_close_to_tell": 2}}, "PBE0-D3(BJ) against ωB97M-V": {"on_each_member's_sign": {"agree": 5, "disagree": 0}, "on_each_pair's_order": {"agree": 9, "disagree": 0, "too_close_to_tell": 1}, "mean_difference": -0.024, "mean_absolute_difference_as_percent_of_the_mean_size": 0.4, "mean_absolute_difference_in_changes_between_members_as_percent_of_their_mean_size": 5.3}, "r²SCAN-D4 against ωB97M-V": {"on_each_member's_sign": {"agree": 5, "disagree": 0}, "on_each_pair's_order": {"agree": 9, "disagree": 0, "too_close_to_tell": 1}, "mean_difference": -0.07, "mean_absolute_difference_as_percent_of_the_mean_size": 0.6, "mean_absolute_difference_in_changes_between_members_as_percent_of_their_mean_size": 7.4}, "B2GP-PLYP-D3(BJ) against ωB97M-V": {"on_each_member's_sign": {"agree": 5, "disagree": 0}, "on_each_pair's_order": {"agree": 9, "disagree": 0, "too_close_to_tell": 1}, "mean_difference": 0.05, "mean_absolute_difference_as_percent_of_the_mean_size": 0.4, "mean_absolute_difference_in_changes_between_members_as_percent_of_their_mean_size": 4.7}, "CCSD(T) against ωB97M-V": {"on_each_member's_sign": {"agree": 5, "disagree": 0}, "on_each_pair's_order": {"agree": 8, "disagree": 0, "too_close_to_tell": 2}, "mean_difference": 0.044, "mean_absolute_difference_as_percent_of_the_mean_size": 0.5, "mean_absolute_difference_in_changes_between_members_as_percent_of_their_mean_size": 4.7}}}, {"quantity": "the threshold at 0 K of dissociative attachment, with the electron on what remains, in eV", "methods_and_checks": ["A threshold is the least energy that an electron has to bring for the parts at rest, with no barrier or resonance calculated, and a negative one means that the step gives out energy. Single points in PySCF, in a triple-zeta basis with diffuse functions (quadruple zeta for CCSD(T)), on ωB97X-D3(BJ) structures, with a shared spin–orbit shift and, unless the value is vertical, zero-point energy. A member may never have been made. Each ion has the lowest form that any start reached. Other isomers weren't searched for, and may lie lower. Thresholds of attachment aren't checked against measurements."], "members": [{"member": "e⁻ + Mg(EtCp)F → MgF⁻ + EtCp (X = EtCp, ethylcyclopentadienyl)", "ωB97M-V": 2.08, "PBE0-D3(BJ)": 2.01, "r²SCAN-D4": 2.06, "B2GP-PLYP-D3(BJ)": 2.19, "CCSD(T)": 2.16}, {"member": "e⁻ + MgF2 → MgF⁻ + F (X = F)", "ωB97M-V": 4.58, "PBE0-D3(BJ)": 4.41, "r²SCAN-D4": 4.64, "B2GP-PLYP-D3(BJ)": 4.65, "CCSD(T)": 4.67}, {"member": "e⁻ + MgFCl → MgF⁻ + Cl (X = Cl)", "ωB97M-V": 3.38, "PBE0-D3(BJ)": 3.28, "r²SCAN-D4": 3.46, "B2GP-PLYP-D3(BJ)": 3.38, "CCSD(T)": 3.36}, {"member": "e⁻ + MgF(NH2) → MgF⁻ + NH2 (X = NH2, amido)", "ωB97M-V": 2.18, "PBE0-D3(BJ)": 2.01, "r²SCAN-D4": 2.07, "B2GP-PLYP-D3(BJ)": 2.21, "CCSD(T)": 2.19}, {"member": "e⁻ + MgF(OH) → MgF⁻ + OH (X = OH, hydroxo)", "ωB97M-V": 3.24, "PBE0-D3(BJ)": 3.06, "r²SCAN-D4": 3.22, "B2GP-PLYP-D3(BJ)": 3.32, "CCSD(T)": 3.33}], "agreement": {"margin": 0.05, "all methods": {"on_each_member's_sign": {"agree": 5, "disagree": 0}, "on_each_pair's_order": {"agree": 8, "disagree": 0, "too_close_to_tell": 2}}, "PBE0-D3(BJ) against ωB97M-V": {"on_each_member's_sign": {"agree": 5, "disagree": 0}, "on_each_pair's_order": {"agree": 9, "disagree": 0, "too_close_to_tell": 1}, "mean_difference": -0.138, "mean_absolute_difference_as_percent_of_the_mean_size": 4.5, "mean_absolute_difference_in_changes_between_members_as_percent_of_their_mean_size": 4.7}, "r²SCAN-D4 against ωB97M-V": {"on_each_member's_sign": {"agree": 5, "disagree": 0}, "on_each_pair's_order": {"agree": 9, "disagree": 0, "too_close_to_tell": 1}, "mean_difference": -0.002, "mean_absolute_difference_as_percent_of_the_mean_size": 1.9, "mean_absolute_difference_in_changes_between_members_as_percent_of_their_mean_size": 7.4}, "B2GP-PLYP-D3(BJ) against ωB97M-V": {"on_each_member's_sign": {"agree": 5, "disagree": 0}, "on_each_pair's_order": {"agree": 9, "disagree": 0, "too_close_to_tell": 1}, "mean_difference": 0.058, "mean_absolute_difference_as_percent_of_the_mean_size": 1.9, "mean_absolute_difference_in_changes_between_members_as_percent_of_their_mean_size": 4.4}, "CCSD(T) against ωB97M-V": {"on_each_member's_sign": {"agree": 5, "disagree": 0}, "on_each_pair's_order": {"agree": 8, "disagree": 0, "too_close_to_tell": 2}, "mean_difference": 0.05, "mean_absolute_difference_as_percent_of_the_mean_size": 1.9, "mean_absolute_difference_in_changes_between_members_as_percent_of_their_mean_size": 4.8}}}]}